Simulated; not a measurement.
{"property": "hyperfine couplings of a paramagnetic defect, as ESR and ENDOR would see them", "host": "wurtzite GaN", "formula": "GaN", "defect": "Sc on a site of Ga next to an interstitial N", "symbol": "Sc_Ga–N_i", "charge": 0, "spin_S": "1/2", "method": "Every coupling is calculated by DFT, and not measured, in the plane-wave PAW program VASP 6.6.1 (a patched build), with the tensors as in Szász, Hornos, Marsman and Gali (Phys. Rev. B 88, 075202). Each is under its method's name: the screened hybrid HSE06; DD-PBE0, an unscreened hybrid with a share of 1/ε∞ = 0.184 of exact exchange (with ε∞ from r²SCAN in our DFT code); the meta-GGA r²SCAN; or the GGA PBEsol. With less exact exchange a trapped carrier tends to spread further. The cell has 156 sites, on r²SCAN's lattice from our DFT code, with the Γ point alone, a cutoff of 405 eV and the PAW files Ga_d_GW, N and Sc_sv. The starting structure and the spin came from an earlier search over sites, shapes and spins, in r²SCAN and HSE06 in our DFT code. HSE06 relaxed it at that spin, aiming at forces under 0.05 eV/Å. Each method was then made self-consistent at that one structure and spin, from HSE06's orbitals. To show the one k-point's error, which is probably smaller in the hybrids, PBEsol was also run on a 2×2×2 Monkhorst–Pack mesh. The contact term includes VASP's perturbative term for the core's polarisation at N and Sc, which VASP finds with a GGA's potential in every method. It leaves out the frozen core's polarisation at Ga. The calculation is scalar-relativistic, with no spin–orbit coupling, and so has no g shift and no orbital term. It has no vibrations either. Nuclear spins, moments and abundances are from EasySpin's table, after Stone (IAEA INDC(NDS)-0658 and 0650).", "lab_check": "For nuclei other than transition-metal guests' own, the method passed its check against 73 measured couplings of 45 centres: HSE06's median error in a coupling's size was 7%, with 65 within 30%. DD-PBE0's was 7%, r²SCAN's 10% and PBEsol's 19%. HSE06's median error in 16 measured quadrupole couplings' sizes was 8%, and 58 of 71 centres had the point group of their source's model. Signs weren't checked, and many of the measured values were read from abstracts or from others' tables. Another 8 measured centres have no finished calculation.", "known_error": "In tests in HSE06 on a few centres, the largest coupling of the atom with the most spin changed by up to 7% in a cell twice as large (5 centres, in SiC, AlN, Si₃N₄ and HfO₂), by up to 3% with a higher cutoff and finer grids (9 centres), and by under 1% when relaxed further (10). In the first two of those tests, weaker couplings changed by up to 11% and 6%. All of those were at the Γ point. For five more centres in smaller cells of InGaZnO₄, In₂O₃ and ZnO, three of them at a mean-value point, the higher cutoff and finer grids changed none by over 4%. In narrower gaps the spin reaches further, and the errors are larger: for Se⁺ in Si, in PBEsol, 512 sites on a mesh changed the nearest Si's coupling by about 20%, and a weaker one by over a factor of two. Each PAW file was tested on a few small radicals or free ions, against all-electron X2C in PySCF in the same functional, with the coupling's operator by our own code. Each isotope below has VASP's error in a for the worst test with s-like spin, and for the worst with pure p or d spin, whose a comes from polarisation alone, where there was such a test. Those errors are percentages of the all-electron HSE06 value, and a positive one lies on the side away from zero. With p or d spin, much of r²SCAN's and PBEsol's difference from HSE06 in a is this error in the core's treatment, so b and the atoms' spins compare the functionals more fairly. The field gradients weren't tested in that way. Quadrupole couplings of B, Zn, Ga, Ge and In may be somewhat off. Searching 61 defects again, with three times the random moves, found a lower state at 7 of their 183 stable charges (4%).", "definitions": "Couplings are for H = S·A·I, with the state's whole spin S, and include the sign of the isotope's magnetic moment. The isotropic part a is the contact term. The axial part b is half of the dipolar principal value of largest size, so an axial tensor has a + 2b along its axis and a − b across it. At g = 2, 28.0 MHz splits a line by 1 mT. Vzz is the electric field gradient's principal value of largest size, and η is |Vxx − Vyy|/|Vzz|. In the methods other than HSE06, b and Vzz are from the principal values whose axes lie nearest to HSE06's. An atom's spin is the net spin, in electrons, of all the space that is nearer to it than to any other atom, so a vacancy's is shared among its neighbours. The parts by angular momentum are those within its PAW sphere, which misses much of a diffuse orbital and can take in some of a neighbour's. Places are in Å from the defect's middle. They and the axes are in the Cartesian frame of the primitive cell below. A small v is a vacancy.", "structure_in_HSE06": {"in_words": "One Sc lies on a 4-fold site of Ga, with 5 N at 2.01 to 2.16 Å. One N lies 0.75 Å from a 4-fold site of N, with 1 N at 1.34 Å, 1 Ga at 1.84 Å and 1 Sc at 2.01 Å. Those two atoms are 2.01 Å apart. Of the host's other atoms, these have drawn apart: Ga–N from 1.95 to 2.94 Å.", "atoms_as_element_x_y_z_spin": ["Sc -0.04 -0.01 -1.32 0.00", "N 0.63 -0.24 0.56 0.61", "N -0.59 0.25 0.75 0.22", "Ga 1.86 -1.12 1.61 0.00", "N -0.03 1.98 -1.81 0.00", "N -1.77 -1.05 -1.80 0.00", "N 1.72 -1.06 -1.84 0.00", "Ga -0.12 1.98 1.54 0.03", "N 3.30 -0.07 0.87 0.01"]}, "spin_on_all_atoms_by_element": {"HSE06": {"Ga": 0.07, "N": 0.94, "Sc": -0.01}, "DD-PBE0": {"Ga": 0.07, "N": 0.93, "Sc": 0.0}, "r²SCAN": {"Ga": 0.07, "N": 0.94, "Sc": -0.01}, "PBEsol": {"Ga": 0.09, "N": 0.91, "Sc": 0.0}, "PBEsol on the mesh": {"Ga": 0.09, "N": 0.91, "Sc": 0.0}}, "isotopes": {"¹⁴N": {"I": "1", "γ/2π_MHz/T": 3.078, "Q_barn": 0.02044, "natural_abundance_percent": 99.632, "tests_on_radicals": {"with s-like spin": {"all_electron_a_in_HSE06_MHz": 127, "VASP's_error_percent": {"HSE06": 2, "r²SCAN": 13, "PBEsol": 5}}, "with pure p spin": {"all_electron_a_in_HSE06_MHz": 26.2, "VASP's_error_percent": {"HSE06": 6, "r²SCAN": 67, "PBEsol": 22}}, "VASP's_error_in_b_in_HSE06_percent": 3}}, "⁴⁵Sc": {"I": "7/2", "γ/2π_MHz/T": 10.359, "Q_barn": -0.22, "natural_abundance_percent": 100.0, "tests_on_radicals": {"with pure d spin": {"all_electron_a_in_HSE06_MHz": -230, "VASP's_error_percent": {"HSE06": 3, "r²SCAN": -24, "PBEsol": 4}}, "with s-like spin": {"all_electron_a_in_HSE06_MHz": 1569, "VASP's_error_percent": {"HSE06": -4, "r²SCAN": 1, "PBEsol": -4}}, "VASP's_error_in_b_in_HSE06_percent": 13}}, "⁶⁹Ga": {"I": "3/2", "γ/2π_MHz/T": 10.248, "Q_barn": 0.171, "natural_abundance_percent": 60.108, "tests_on_radicals": {"with s-like spin": {"all_electron_a_in_HSE06_MHz": 1783, "VASP's_error_percent": {"HSE06": -1, "r²SCAN": -3, "PBEsol": 0}}, "with pure p spin": {"all_electron_a_in_HSE06_MHz": -310, "VASP's_error_percent": {"HSE06": 22, "r²SCAN": 31, "PBEsol": 5}}, "VASP's_error_in_b_in_HSE06_percent": -2}}}, "about_the_shells": "No symmetry was imposed on the runs. The approximate point group has those of the crystal's operations that keep the nearby atoms within 0.07 Å (0.2 Å in a flexible network, if its bonds match), and the main spins and their couplings within 15%, in HSE06 or on a mesh if one was run. Spins and tensors are averaged over it, since the supercell and its k-point often have less symmetry than the defect. Where they split like nuclei by more than that, the group found is too low. A shell is the nuclei of one element that lie about as far from the defect's middle and whose principal values match within about 5% of the largest, by symmetry or by chance. Its values are their mean, and its place, neighbours and axis are those of one of them. Only the defect's own atoms, those with the most spin and the most strongly coupled are given, and none that lies nearly as close to the defect's image in the next cell. The values are for one frozen structure, whose spin can be gathered on fewer atoms than ESR finds. A real centre that hops or tunnels between like distortions shows their average, and one on another of the host's sites may differ.", "approximate_point_group": "C1", "shells": [{"nucleus": "¹⁴N", "count": 1, "role": "the defect's own and the one with the most spin in HSE06", "place_Å": "0.63 -0.24 0.56", "neighbours": "1 N at 1.34 Å, 1 Ga at 1.84 Å and 1 Sc at 2.01 Å", "spin_on_each_atom": {"HSE06": 0.608, "DD-PBE0": 0.594, "r²SCAN": 0.595, "PBEsol": 0.537, "PBEsol on the mesh": 0.537}, "spin_in_its_sphere_in_HSE06": {"s": 0.016, "p": 0.405}, "isotropic_a_MHz": {"HSE06": 24.4, "DD-PBE0": 21.4, "r²SCAN": 41.6, "PBEsol": 14.5, "PBEsol on the mesh": 14.5}, "core's_part_of_a_in_HSE06_MHz": -31.5, "axial_b_MHz": {"HSE06": 31.4, "DD-PBE0": 30.7, "r²SCAN": 31.4, "PBEsol": 27.2, "PBEsol on the mesh": 27.2}, "principal_values_in_HSE06_MHz": [87.2, -7.99, -6.11], "axis_of_b_in_HSE06": "0.40 0.90 0.16", "quadrupole_coupling_eQVzz/h_MHz": {"HSE06": -4.18, "DD-PBE0": -4.1, "r²SCAN": -4.1, "PBEsol": -3.73, "PBEsol on the mesh": -3.74}, "η_in_HSE06": 0.09}, {"nucleus": "¹⁴N", "count": 1, "role": "the defect's own", "place_Å": "-0.59 0.25 0.75", "from_the_nearest_atom_with_the_most_spin_Å": 1.34, "neighbours": "1 N at 1.34 Å, 2 Ga at 1.92 to 1.95 Å and 1 Sc at 2.16 Å", "spin_on_each_atom": {"HSE06": 0.219, "DD-PBE0": 0.22, "r²SCAN": 0.215, "PBEsol": 0.22, "PBEsol on the mesh": 0.219}, "spin_in_its_sphere_in_HSE06": {"s": 0.004, "p": 0.146}, "isotropic_a_MHz": {"HSE06": 4.91, "DD-PBE0": 4.28, "r²SCAN": 13.4, "PBEsol": 3.61, "PBEsol on the mesh": 3.55}, "core's_part_of_a_in_HSE06_MHz": -11.9, "axial_b_MHz": {"HSE06": 12.6, "DD-PBE0": 12.6, "r²SCAN": 12.4, "PBEsol": 12.1, "PBEsol on the mesh": 12.0}, "principal_values_in_HSE06_MHz": [30.1, -7.97, -7.35], "axis_of_b_in_HSE06": "0.39 0.90 0.19", "quadrupole_coupling_eQVzz/h_MHz": {"HSE06": -3.81, "DD-PBE0": -3.79, "r²SCAN": -3.78, "PBEsol": -3.62, "PBEsol on the mesh": -3.61}, "η_in_HSE06": 0.45}, {"nucleus": "⁴⁵Sc", "count": 1, "role": "the defect's own", "place_Å": "-0.04 -0.01 -1.32", "from_the_nearest_atom_with_the_most_spin_Å": 2.01, "neighbours": "5 N at 2.01 to 2.16 Å", "spin_on_each_atom": {"HSE06": -0.005, "DD-PBE0": -0.003, "r²SCAN": -0.007, "PBEsol": 0.001, "PBEsol on the mesh": 0.002}, "spin_in_its_sphere_in_HSE06": {"s": -0.001, "p": 0.001, "d": -0.01}, "isotropic_a_MHz": {"HSE06": -11.5, "DD-PBE0": -10.9, "r²SCAN": -13.4, "PBEsol": -9.78, "PBEsol on the mesh": -9.49}, "core's_part_of_a_in_HSE06_MHz": 1.43, "axial_b_MHz": {"HSE06": 2.79, "DD-PBE0": 2.88, "r²SCAN": 3.03, "PBEsol": 3.44, "PBEsol on the mesh": 3.43}, "principal_values_in_HSE06_MHz": [-15.9, -12.7, -5.91], "axis_of_b_in_HSE06": "0.10 0.95 -0.31", "quadrupole_coupling_eQVzz/h_MHz": {"HSE06": 23.1, "DD-PBE0": 23.1, "r²SCAN": 22.6, "PBEsol": 23.1, "PBEsol on the mesh": 23.1}, "η_in_HSE06": 0.78}, {"nucleus": "⁶⁹Ga", "count": 1, "place_Å": "-0.12 1.98 1.54", "from_the_nearest_atom_with_the_most_spin_Å": 2.54, "neighbours": "4 N at 1.91 to 1.95 Å", "spin_on_each_atom": {"HSE06": 0.029, "DD-PBE0": 0.03, "r²SCAN": 0.03, "PBEsol": 0.034, "PBEsol on the mesh": 0.034}, "spin_in_its_sphere_in_HSE06": {"s": 0.009, "p": 0.023, "d": 0.01}, "isotropic_a_MHz": {"HSE06": 174, "DD-PBE0": 177, "r²SCAN": 189, "PBEsol": 191, "PBEsol on the mesh": 200}, "axial_b_MHz": {"HSE06": 18.5, "DD-PBE0": 18.9, "r²SCAN": 18.5, "PBEsol": 19.8, "PBEsol on the mesh": 19.8}, "principal_values_in_HSE06_MHz": [210, 156, 154], "axis_of_b_in_HSE06": "0.23 0.89 0.39", "quadrupole_coupling_eQVzz/h_MHz": {"HSE06": 30.9, "DD-PBE0": 31.1, "r²SCAN": 30.5, "PBEsol": 31.5, "PBEsol on the mesh": 31.4}, "η_in_HSE06": 0.46}, {"nucleus": "⁶⁹Ga", "count": 1, "place_Å": "-1.83 -0.98 1.55", "from_the_nearest_atom_with_the_most_spin_Å": 2.75, "neighbours": "4 N at 1.92 to 1.94 Å", "spin_on_each_atom": {"HSE06": 0.028, "DD-PBE0": 0.029, "r²SCAN": 0.029, "PBEsol": 0.03, "PBEsol on the mesh": 0.03}, "spin_in_its_sphere_in_HSE06": {"s": 0.009, "p": 0.025, "d": 0.007}, "isotropic_a_MHz": {"HSE06": 164, "DD-PBE0": 165, "r²SCAN": 176, "PBEsol": 171, "PBEsol on the mesh": 177}, "axial_b_MHz": {"HSE06": 18.1, "DD-PBE0": 18.4, "r²SCAN": 18.4, "PBEsol": 18.9, "PBEsol on the mesh": 18.8}, "principal_values_in_HSE06_MHz": [200, 147, 145], "axis_of_b_in_HSE06": "0.71 0.49 -0.51", "quadrupole_coupling_eQVzz/h_MHz": {"HSE06": 19.8, "DD-PBE0": 19.9, "r²SCAN": 19.5, "PBEsol": 19.8, "PBEsol on the mesh": 19.8}, "η_in_HSE06": 0.61}, {"nucleus": "⁶⁹Ga", "count": 1, "place_Å": "1.86 -1.12 1.61", "from_the_nearest_atom_with_the_most_spin_Å": 1.84, "neighbours": "4 N at 1.84 to 1.93 Å", "spin_on_each_atom": {"HSE06": 0.0, "DD-PBE0": 0.0, "r²SCAN": -0.002, "PBEsol": 0.003, "PBEsol on the mesh": 0.003}, "spin_in_its_sphere_in_HSE06": {"s": -0.004, "p": -0.01, "d": 0.008}, "isotropic_a_MHz": {"HSE06": -69.2, "DD-PBE0": -64.3, "r²SCAN": -71.0, "PBEsol": -53.5, "PBEsol on the mesh": -53.9}, "axial_b_MHz": {"HSE06": 1.64, "DD-PBE0": 1.61, "r²SCAN": 1.86, "PBEsol": 1.75, "PBEsol on the mesh": 1.78}, "principal_values_in_HSE06_MHz": [-71.5, -70.2, -65.9], "axis_of_b_in_HSE06": "0.38 0.85 0.37", "quadrupole_coupling_eQVzz/h_MHz": {"HSE06": 11.2, "DD-PBE0": 10.9, "r²SCAN": 10.4, "PBEsol": 10.0, "PBEsol on the mesh": 9.92}, "η_in_HSE06": 0.65}, {"nucleus": "⁶⁹Ga", "count": 1, "place_Å": "4.85 -0.99 1.51", "from_the_nearest_atom_with_the_most_spin_Å": 4.39, "neighbours": "4 N at 1.91 to 1.96 Å", "spin_on_each_atom": {"HSE06": 0.002, "DD-PBE0": 0.002, "r²SCAN": 0.003, "PBEsol": 0.003, "PBEsol on the mesh": 0.003}, "spin_in_its_sphere_in_HSE06": {"s": 0.001, "p": 0.002}, "isotropic_a_MHz": {"HSE06": 11.2, "DD-PBE0": 12.1, "r²SCAN": 13.9, "PBEsol": 16.4, "PBEsol on the mesh": 16.9}, "axial_b_MHz": {"HSE06": 1.44, "DD-PBE0": 1.51, "r²SCAN": 1.65, "PBEsol": 1.85, "PBEsol on the mesh": 1.9}, "principal_values_in_HSE06_MHz": [14.1, 9.81, 9.77], "axis_of_b_in_HSE06": "0.80 -0.46 0.37", "quadrupole_coupling_eQVzz/h_MHz": {"HSE06": 7.49, "DD-PBE0": 7.46, "r²SCAN": 7.42, "PBEsol": 7.31, "PBEsol on the mesh": 7.43}, "η_in_HSE06": 0.37}, {"nucleus": "⁶⁹Ga", "count": 1, "place_Å": "3.21 -3.79 1.50", "from_the_nearest_atom_with_the_most_spin_Å": 4.48, "neighbours": "4 N at 1.93 to 1.96 Å", "spin_on_each_atom": {"HSE06": 0.002, "DD-PBE0": 0.003, "r²SCAN": 0.003, "PBEsol": 0.003, "PBEsol on the mesh": 0.004}, "spin_in_its_sphere_in_HSE06": {"s": 0.001, "p": 0.002}, "isotropic_a_MHz": {"HSE06": 9.04, "DD-PBE0": 9.91, "r²SCAN": 11.8, "PBEsol": 13.7, "PBEsol on the mesh": 16.7}, "axial_b_MHz": {"HSE06": 1.52, "DD-PBE0": 1.6, "r²SCAN": 1.79, "PBEsol": 1.98, "PBEsol on the mesh": 1.92}, "principal_values_in_HSE06_MHz": [12.1, 7.59, 7.45], "axis_of_b_in_HSE06": "0.83 -0.40 0.39", "quadrupole_coupling_eQVzz/h_MHz": {"HSE06": 5.33, "DD-PBE0": 5.3, "r²SCAN": 5.28, "PBEsol": 5.15, "PBEsol on the mesh": 5.22}, "η_in_HSE06": 0.79}], "agreement_between_methods": {"about": "Each is against HSE06. The overlap is 1 − Σ|s − s′|/Σ(|s| + |s′|) over all atoms, and is 1 where their spins are the same. The counts and the mean are over the shells above that have a principal value of 5 MHz or more in HSE06, and the mean is of the changes' sizes, in the principal value whose axis lies nearest to that of HSE06's largest.", "DD-PBE0": {"overlap_of_the_atoms'_spins": 0.99, "shells_with_the_same_sign_of_a": "8 of 8", "same_strongest_shell": true, "mean_change_in_the_largest_principal_value_percent": 5}, "r²SCAN": {"overlap_of_the_atoms'_spins": 0.98, "shells_with_the_same_sign_of_a": "8 of 8", "same_strongest_shell": true, "mean_change_in_the_largest_principal_value_percent": 16}, "PBEsol": {"overlap_of_the_atoms'_spins": 0.93, "shells_with_the_same_sign_of_a": "8 of 8", "same_strongest_shell": true, "mean_change_in_the_largest_principal_value_percent": 20}}, "host_crystal": {"space_group": "P6_3mc", "primitive_cell_Å": ["3.1839 0.0000 0.0000", "-1.5920 2.7574 0.0000", "0.0000 0.0000 5.1846"], "supercell_matrix": [[3, -1, 1], [-2, -3, 2], [1, -2, -2]], "nearest_image_Å": 12.6}, "run_times": ["a rough start in PBEsol or PBEsol+U, an HSE06 relaxation, and the couplings in HSE06 and then in the three other methods, and in PBEsol on a mesh, in VASP (157 atoms): 10,006 s on 32 vCPUs (AMD EPYC)."]}